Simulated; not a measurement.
{"formula": "Rb4RhGeCl12", "space_group": "P4/mmm", "property": "band gap", "method": {"name": "HSE06, without phonons or spin–orbit coupling", "program": "dft", "known_error": "In our one test on a magnet of a 4d or 5d metal HSE06's gap was about 2 eV wider than the measured one, and in 44 magnetic insulators of 3d metals it missed by 0.7 eV on average."}, "notes": ["An atomic sphere holds only a third to three quarters of a 4d or 5d ion's spin.", "The remaining notes are on the crystal's structure and ground state.", "r²SCAN+rVV10 can choose the wrong magnetic order, or give one to a crystal that really has none."], "caution": "The crystal's structure or ground state is in some doubt; see the notes after the results.", "structure": {"cell": {"a": 6.862, "c": 10.001}, "sites": [["Rb", "4i", 0, 0.5, 0.2522], ["Rh", "1a", 0, 0, 0], ["Ge", "1d", 0.5, 0.5, 0.5], ["Cl", "2g", 0, 0, 0.2352], ["Cl", "2h", 0.5, 0.5, 0.268], ["Cl", "4j", 0.2385, 0.2385, 0], ["Cl", "4k", 0.263, 0.263, 0.5]], "relaxed_in": "r²SCAN+rVV10", "starting_structure": "a guess, made by putting other elements into another crystal's structure, and relaxing or resizing it with learned potentials"}, "values": {"band_gap_eV": 1.46, "gap_type": null, "least_direct_gap_eV": null, "sizes_of_the_largest_moments_within_atomic_spheres_μB": {"Rh": 0.68}}, "ground_state": {"method": "r²SCAN+rVV10", "program": "dft", "energy_above_hull_meV_per_atom": 0, "band_gap_eV": 0.31, "magnetic_order": "antiferromagnetic"}, "notes_on_the_results": {"notes": ["Whether the gap is direct is left open, since the calculated cell, of 36 atoms, is nearly 8 copies of a smaller one, whose bands it folds together.", "The remaining notes are on the crystal's structure and ground state.", "The ground state leaves out spin–orbit coupling, which is strong on Rh, and can change or remove the moments, and with them the order and any gap."]}, "run_times": {"this_property": ["HSE06 single point with band energies (36 atoms, 9 k-points, bands at 5 k-points, spin-polarised): 72 s on 32 vCPUs (Intel Xeon)."]}}